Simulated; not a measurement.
{"formula": "Ho4RhCd", "space_group": "F-43m", "property": "electric field gradients and quadrupole couplings", "method": {"name": "r²SCAN", "program": "our DFT code", "known_error": "In our tests on 74 crystals, 83 quadrupole couplings of various elements lay typically 10% from the measured ones, and within 25% four times in five, though small ones can be far off."}, "notes": ["The gradients are for atoms at rest. Vzz is the tensor's principal value of largest size. A site's number counts its element's sites in the structure's order.", "In our tests on five metals of lanthanides with 4f in the core, each relaxed in both codes, our DFT code's and VASP's gradients at atoms other than the lanthanide and Pt differed by up to a quarter, and small ones and their asymmetries by more.", "The remaining notes are on the crystal's structure and ground state.", "Ho is calculated as trivalent, with its 4f electrons held in the core, so their moment and levels are left out. Its PAW file is pslibrary's, regenerated with an added f projector that was set by agreement with VASP."], "caution": "Some of these results are doubtful; see the notes after them.", "values": {"sites": {"Ho1": {"Vzz_1e21_V_per_m2": null}, "Ho2": {"Vzz_1e21_V_per_m2": null}, "Ho3": {"Vzz_1e21_V_per_m2": null}, "Rh": {"Vzz_1e21_V_per_m2": 11.6, "asymmetry": 0.0}, "Cd": {"Vzz_1e21_V_per_m2": 1.67, "asymmetry": 0.0, "Vzz_axis": "along ⟨111⟩"}}}, "structure": {"cell": {"a": 13.452}, "sites": [["Ho", "16e", 0.0992, 0.0992, 0.0992], ["Ho", "24f", 0.3134, 0, 0], ["Ho", "24g", 0.5605, 0.25, 0.25], ["Rh", "16e", 0.8923, 0.8923, 0.8923], ["Cd", "16e", 0.3306, 0.3306, 0.3306]], "relaxed_in": "r²SCAN", "starting_structure": "a calculated one from the Materials Project"}, "ground_state": {"method": "r²SCAN", "program": "our DFT code", "energy_above_hull_meV_per_atom": 0, "magnetic_order_without_4f_moments": "none"}, "notes_on_the_results": {"notes": ["In 10²¹ V/m², Vzz comes out as −5.2 (asymmetry 0.00) at Ho1, −2.19 (asymmetry 0.21) at Ho2 and −11.8 (asymmetry 0.08) at Ho3. That isn't given as a value, since the 4f electrons are frozen as a round shell, which leaves out their own gradient.", "Among the atoms of Cd, Vzz lies along 4 different directions.", "At Rh, a coarser mesh of k-points may change the gradient by up to a quarter, or by 0.04 × 10²¹ V/m² where it is small."]}, "run_times": {"this_property": ["Our DFT code, r²SCAN single point with electric field gradients, 2 runs (24 atoms): 33 s (7×7×7 k-mesh) and 35 s (6×6×6 k-mesh) on 16 vCPUs (AMD EPYC)."]}}